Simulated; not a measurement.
{"formula": "Ba3MnTa2O9", "space_group": "P-3m1", "property": "dielectric response", "method": {"name": "r²SCAN+U (U = 1.7 eV on Mn) finite displacements for the vibrations and the Born charges, by forces and Berry phases, and HSE06 perturbation theory for the electronic permittivity, at 0 K, in its magnetic order and averaged over that order's domains", "program": "dft", "known_error": "In our tests of this method on magnetic insulators in which HSE06 gave a value, most of them with a U, the electronic permittivity was typically 5% from the measured one (12 crystals, whose mean errors reached 10%), and the static one typically 7% (15, many measured at room temperature, whose mean errors reached 21%)."}, "notes": ["The indices and the reflectance, at normal incidence, hold well below the gap and above the vibrations, and the polarisability is by Clausius and Mossotti's relation. A single permittivity is a mean over directions, and the single index and the reflectance follow from the mean electronic permittivity. The principal indices are listed lowest first, and the birefringence is their spread.", "Tensors have x along a and y in the plane of a and b, and a Born tensor is that of the atom at its site's listed position, with a row for each direction of the field. An element's sites are numbered in the structure's order.", "The listed frequencies are harmonic, at Γ and transverse, with each degenerate set given once. Stability away from Γ wasn't calculated.", "The values leave out spin–orbit coupling.", "The remaining notes are on the crystal's structure and ground state.", "In our tests on oxides of divalent Mn or Ni, the gap in r²SCAN with a U was mostly too narrow, by up to 1.8 eV.", "r²SCAN+U can choose the wrong magnetic order, or give one to a crystal that really has none."], "caution": "Some of these results are doubtful; see the notes after them.", "values": {"static_permittivity": 36.6, "electronic_permittivity": 4.25, "ionic_permittivity": 32.4, "refractive_index": 2.06, "principal_refractive_indices": [2.048, 2.067, 2.067], "birefringence": 0.018, "reflectance_below_the_gap": 0.12, "electronic_polarisability_Å3_per_formula_unit": 26.2, "static_permittivity_tensor": [[40.3, 0, 0], [0, 40.3, 0], [0, 0, 29.4]], "electronic_permittivity_tensor": [[4.27, 0, 0], [0, 4.27, 0], [0, 0, 4.2]], "born_charges_e": [{"site": "Ba1", "mean": 2.75, "tensor": [[2.97, 0, 0], [0, 2.97, 0], [0, 0, 2.32]]}, {"site": "Ba2", "mean": 2.79, "tensor": [[2.69, 0, 0], [0, 2.69, 0], [0, 0, 2.99]]}, {"site": "Mn", "mean": 2.93, "tensor": [[2.86, 0, 0], [0, 2.86, 0], [0, 0, 3.06]]}, {"site": "Ta", "mean": 6.63, "tensor": [[6.78, 0, 0], [0, 6.78, 0], [0, 0, 6.31]]}, {"site": "O1", "mean": -2.95, "tensor": [[-1.9, 0, 0], [0, -4.07, -1.6], [0, -1.43, -2.87]]}, {"site": "O2", "mean": -2.61, "tensor": [[-2.99, 0.61, -0.8], [0.61, -2.29, 0.46], [-0.81, 0.47, -2.56]]}], "infrared_active_frequencies_cm-1": [94, 102, 119, 123, 146, 178, 197, 219, 243, 272, 401, 419, 512, 554, 614, 814], "permittivity_that_each_adds": [0.23, 1.32, 2.96, 5.95, 0.0, 13.9, 3.04, 0.73, 1.24, 1.69, 0.0, 0.01, 0.46, 0.45, 0.39, 0.0], "other_optical_frequencies_cm-1": [95, 96, 130, 141, 151, 205, 246, 249, 359, 411, 572, 798], "highest_polar_longitudinal_frequency_cm-1": 816}, "measured": ["Measured: static permittivity 27 (ceramic, microwave frequency, sintered in N2).", "Measured: static permittivity 22 (perovskite, ceramic, at 11.4 GHz, annealed in N2)."], "structure": {"cell": {"a": 5.827, "c": 7.175}, "sites": [["Ba", "1a", 0, 0, 0], ["Ba", "2d", "1/3", "2/3", 0.3375], ["Mn", "1b", 0, 0, 0.5], ["Ta", "2d", "1/3", "2/3", 0.8272], ["O", "3e", 0.5, 0, 0], ["O", "6i", 0.1741, 0.8259, 0.68]], "relaxed_in": "r²SCAN+U (U = 1.7 eV on Mn)", "starting_structure": "a calculated one from the Materials Project"}, "ground_state": {"method": "r²SCAN+U", "program": "dft", "energy_above_hull_meV_per_atom": 0, "magnetic_order": "antiferromagnetic"}, "notes_on_the_results": {"notes": ["Those differ slightly, which adds to the error of any difference between the runs, and can by itself fail a check.", "Perturbation theory here doesn't take r²SCAN with spin, so the electronic permittivity is HSE06's, on the same structure. The field's k-mesh was a little too coarse. So HSE06's response is corrected by half of the change that PBEsol+U shows from that mesh to a converged one, since HSE06's electronic permittivity changed by about that share in our tests. Uncorrected, the mean electronic permittivity is 4.23.", "Of the 32.4 that the ions add to the mean permittivity, 13.9 comes from the vibration at 178 cm⁻¹ (kinetic energy 55% O, 33% Mn and 10% Ta), 5.95 from that at 123 cm⁻¹ (64% Ba, 19% O and 14% Ta) and 3.04 from that at 197 cm⁻¹ (75% Mn and 23% O). The lowest vibration that adds 0.1 or more is at 94 cm⁻¹ (92% Ba), and adds 0.23. The polar vibrations' mean frequency, weighted by what each adds and taken over inverse squares, is 156 cm⁻¹.", "The lowest optical vibration's kinetic energy is 92% Ba, and the highest one's 100% O.", "The structure's symmetry forbids piezoelectricity.", "For comparison, the crystal was relaxed again and calculated wholly in PBEsol, with a U of 3.9 eV on Mn. Its volume there is 1.4% smaller. Its gap on the k-mesh is then 2.49 eV. That gives a mean electronic permittivity of 4.87 and a static one of 42.7, with the lowest vibration at 89 cm⁻¹. That relaxation, and any run in PBEsol with phonons or Berry phases, count in this record's times, but not in its values."]}, "run_times": {"this_property": ["r²SCAN+U finite-difference Γ-point phonons with their ground state (30 atoms, 36 k-points, spin-polarised): 7.2 min on 16 vCPUs (AMD EPYC).", "r²SCAN+U single point with Berry-phase polarisation, 28 runs (30 atoms, 60 k-points, spin-polarised): 15 to 50 s each on 16 vCPUs (AMD EPYC), summing to 18 min.", "HSE06 single point (30 atoms, 12 k-points, spin-polarised): 23 s on 16 vCPUs (AMD EPYC).", "HSE06 DFPT permittivity and Born charges with their ground state (30 atoms, 12 k-points, spin-polarised): 35 min on 32 vCPUs (AMD EPYC).", "PBEsol+U single point (30 atoms, 24 k-points, spin-polarised): 24 s on 4 vCPUs (AMD EPYC).", "PBEsol+U single point, 2 runs (30 atoms, 90 k-points, spin-polarised): 16 to 17 s each on 16 vCPUs (AMD EPYC).", "PBEsol+U single point with band energies, 6 runs (30 atoms, 90 k-points, spin-polarised): from 25 s (bands at 20 k-points) to 49 s (bands at 73 k-points) on 16 vCPUs (AMD EPYC), summing to 3.2 min.", "PBEsol+U DFPT permittivity and Born charges with their ground state (30 atoms, 12 k-points, spin-polarised): 2.3 min on 16 vCPUs (AMD EPYC).", "PBEsol+U DFPT permittivity and Born charges with their ground state (30 atoms, 36 k-points, further k-points of its own for the field's response, spin-polarised): 91 s on 16 vCPUs (AMD EPYC).", "PBEsol+U relaxation (30 atoms, 24 k-points, spin-polarised, 5 steps): 16 s on 16 vCPUs (AMD EPYC).", "PBEsol+U DFPT Γ-point phonons, permittivity and Born charges with their ground state (30 atoms, 36 k-points, further k-points of its own for the field's response, spin-polarised): 3.1 min on 16 vCPUs (AMD EPYC).", "Together these used 29 vCPU-hours."]}}